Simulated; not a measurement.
{"formula": "ScGeSbO6", "space_group": "P4_2nm", "property": "point defect", "of": {"defect": "Sc vacancy"}, "method": {"name": "r²SCAN supercell at one k-point, searched from several starting structures in PBEsol, corrected for its size, and set against HSE06's band edges", "program": "VASP 6.6.1, with our DFT code for the band edges and the permittivity, and pydefect 0.10.1 for the correction", "known_error": "This sort of defect wasn't checked systematically, but donors' levels deeper than 0.1 eV were 0.4 eV from measured ones on average, and anion vacancies' 0.6 eV, and localised holes were up to 0.8 eV too deep; formation energies were 0.5 eV off for Schottky and Frenkel pairs, nearly all in halides, and a like calculation of neutral oxygen vacancies was 0.8 eV off."}, "notes": ["Charges from +3 to −3 were calculated, in a supercell of 90 atoms whose images lie 10.3 Å apart. There, at one mean-value k-point, away from Γ, VASP relaxed 40 defect structures with PBEsol, and then, with r²SCAN, the best at each charge that the defect held. A relaxation stops, often at its first step in the second functional, once it is predicted to gain under 4 meV more in the first or 8 meV in the second, and that gain is counted. One that runs out of steps may have up to 50 meV left. The size correction (after Kumagai and Oba) uses a static permittivity of 12.4 to 14.9 by axis.", "At a charge of −1 or above, the vacancy's holes can bond the anions around it in many ways. So further starting structures brought those anions together, or moved one towards the empty site. The most promising new structures, if any, were also relaxed in r²SCAN, and count where it finds them clearly lower. A still lower one isn't ruled out.", "The remaining notes are on the crystal's structure and ground state.", "The gap in r²SCAN is typically 20 to 30% too narrow, by our tests."], "caution": "Some of these results are doubtful; see the notes after them.", "values": {"host_band_gap_eV": 3.79, "stable_charges": null, "transition_levels": [{"charges": "-1/-2", "above_valence_band_eV": null, "below_conduction_band_eV": null}, {"charges": "-2/-3", "above_valence_band_eV": 1.72, "below_conduction_band_eV": 2.07, "kind": "hole localised at the defect"}], "formation_energy_with_fermi_level_at_valence_band_top_eV": {"+1": 5.2, "0": 6.32, "-1": null, "-2": 8.67, "-3": 10.39}, "formation_energy_with_fermi_level_in_mid_gap_eV": 4.7, "growth_for_these_energies": {"favours_the_defect": "most", "chemical_potentials_from_elements_at_0_K_eV": {"Sc": -8.64}, "in_equilibrium_with": ["the phases into which the crystal would decompose, in its place", "O₂ gas at 1000 K and 1 bar", "solid ScSbO₄ from OQMD", "solid SbO₂ from the Materials Project"]}, "opposite_growth": {"chemical_potentials_from_elements_at_0_K_eV": {"Sc": -6.74}, "in_equilibrium_with": ["the phases into which the crystal would decompose, in its place", "solid GeO₂ from the Materials Project", "solid ScSbO₄ from OQMD", "solid Sb₂O₃ from the Materials Project", "solid Sc₂Ge₂O₇ from the Materials Project"], "adds_to_formation_energy_eV": 1.9}, "unpaired_electrons": {"-2": 1, "-3": 0}, "capture_of_a_carrier": {"charge_before": -2, "captures": "electron", "zero_phonon_line_eV": 2.07, "relaxation_energy_eV": 1.17, "mean_phonon_energy_meV": 58, "huang_rhys_factor": 20.1, "classical_barrier_to_nonradiative_capture_eV": 0.17, "emission_peak_if_radiative_eV": 0.9, "emission_width_at_300_K_eV": 0.68}}, "structure": {"cell": {"a": 4.631, "c": 9.16}, "sites": [["Sc", "2a", 0, 0, 0], ["Ge", "2a", 0, 0, 0.332], ["Sb", "2a", 0, 0, 0.6668], ["O", "4c", 0.184, 0.184, 0.4934], ["O", "4c", 0.1955, 0.1955, 0.1784], ["O", "4c", 0.2069, 0.2069, 0.8257]], "relaxed_in": "r²SCAN", "starting_structure": "a calculated one from the Alexandria database"}, "ground_state": {"method": "r²SCAN", "program": "our DFT code", "energy_above_hull_meV_per_atom": 48, "magnetic_order": "none"}, "notes_on_the_results": {"notes": ["Aligned by the mean electrostatic potential, HSE06's valence-band top lies 0.85 eV below r²SCAN's, and its conduction-band bottom 0.33 eV above r²SCAN's, whose gap is 2.61 eV with the supercell's settings. These values leave out spin–orbit coupling, which hardly changes the ground state's gap. Unless it is said below, a deep level stays put while those edges move, so its depth changes by that edge's shift.", "The level (−1/−2) isn't given: a further hole may well be held like the one before it, but this method can't show how deeply. At the level (−2/−3) the hole is localised on a single O (one with 1 Ge and 1 Sb neighbours). Its energy is taken from the orbital that it empties, in the distorted cell with that orbital filled, since r²SCAN would spread it out, and moves with the valence-band top from r²SCAN to HSE06.", "At a charge of −3, its 6 nearest O (at first 2.08 Å away) move about 0.05 Å outwards. At a charge of 0, with one unpaired electron and 81% of the atoms' spin on two O, one O atom nearby moves 1.3 Å, and then has 1 O at 1.34 Å. At a charge of +1, one O atom nearby moves 2.0 Å, into the empty site, and then has 2 O at 1.42 to 1.56 Å. At a charge of +3, one O atom nearby moves 2.6 Å, into the empty site, and then has 2 O at 1.35 to 1.37 Å. At a charge of −2 the defect has the localised hole. 82% of its orbital is on one O. The O's bond to Ge, of 1.81 Å, lengthens by 0.14 Å, and its bond to Sb, of 1.91 Å, lengthens by 0.12 Å.", "These energies put the crystal 36 meV per atom above its competing phases of other formulas, so it is taken as level with them, which narrows the chemical potentials' range or fixes them.", "At a charge of −2 the defect can capture an electron from the conduction-band bottom, which frees 2.07 eV. The atoms then move, by 2.2 amu^½ Å in mass-weighted distance, and give 1.17 eV to phonons, so the emission peaks at 0.90 eV. Of that relaxation, 0.34 eV is the correction for the cell's size, mostly for the ions' polarisation beyond it. The motion and its forces are only those within the cell. By the forces that set off that motion, the phonons' mean energy is 58 meV, and so the Huang–Rhys factor is 20. That makes the band 0.61 eV wide at half its height in the cold, and 0.68 eV at 300 K. The two states' parabolas cross 0.17 eV up, which is the classical barrier to capture without light. Any error in HSE06's gap passes into these energies. Stiff modes rule the phonons' mean energy, so the Huang–Rhys factor is a lower bound. In our tests in GaN, this method's emission peaks were 0.15 to 0.9 eV too low.", "These further numbers aren't settled. A state at a charge of −1 isn't counted, since this method can't put a further, loosely held hole on the same footing as the trapped first one. If it is counted, then by r²SCAN's own states, at +3, +2, +1, 0, −1, −2 and −3, without the trapped one, the metastable (−1/−2) lies 1.17 eV above the valence-band top, and (0/−2) lies 1.28 eV above the valence-band top.", "At a charge of +3, but for the move of the valence-band top to HSE06's, holes are bound hardly more deeply than in the perfect crystal, if at all, and may lie on the host. So that charge isn't counted. By this method a hole also traps itself in the perfect crystal, by 0.27 eV, so no more than the rest of its depth binds it to the defect. Whether a charge more positive than −1 is stable isn't known, since that turns on an energy that this method can't give.", "These numbers aren't settled, and are only for information. The charges that came out stable are +3, +1, 0, −2 and −3. With the Fermi level at the valence-band top, the formation energy came out at 4.67 eV at a charge of +3, 4.98 eV at +2 and 8.42 eV or less at −1. A bound isn't a run's energy, but that of the next charge with a weakly bound carrier added. Counted from the valence-band top, the runs put the level (+3/+1) at 0.26 eV, the level (+1/0) at 1.12 eV and the level (0/−2) at 1.18 eV.", "O₂ is taken as no richer than at 1000 K and 1 bar, and all else is at 0 K. With the Fermi level less than 0.33 eV below the conduction-band bottom its energy is below zero, so it would form until it had pushed the Fermi level back.", "The size correction reaches 1.8 eV, so the energy at a charge of −3 is less sure. Only the nearest neighbours are listed, so longer bonds may be left out. HSE06 often makes so wide a gap too narrow, by a few tenths of an eV or, in the widest, by over 2 eV, so levels may lie further from one edge or both than is given, and one just inside the true gap may be missed. The edges' error also passes into the formation energies of charged states, and of those with a shallow or localised carrier.", "The remaining notes are on the crystal's structure and ground state.", "The crystal lies 48 meV per atom above another structure of this formula, one from our own calculations in space group P321."]}, "run_times": {"this_property": ["Our DFT code, r²SCAN single point (18 atoms, 75 k-points): 6 s on 4 vCPUs (AMD EPYC).", "Our DFT code, HSE06 single point (18 atoms, 75 k-points): 30 s on 16 vCPUs (AMD EPYC).", "Our DFT code, r²SCAN single point with band energies (18 atoms, 128 k-points, bands at 4 k-points): 9 s on 4 vCPUs (AMD EPYC).", "Our DFT code, r²SCAN DFPT Γ-point phonons, permittivity and Born charges with their ground state (18 atoms, 64 k-points, further k-points of its own for the field's response): 41 s on 16 vCPUs (AMD EPYC).", "pydefect, finite-size charge corrections, 54 runs: 2 to 4 s each on 4 vCPUs, summing to 2.1 min.", "Its runs, timed or not, include those on the perfect crystal, and any on an element, but not those behind its hull of competing phases."]}}